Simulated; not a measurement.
{"formula": "KPbSb", "space_group": "P6_3mc", "property": "electric field gradients and quadrupole couplings", "method": {"name": "r²SCAN+rVV10", "program": "dft", "known_error": "In our tests on 74 crystals, 83 quadrupole couplings of various elements lay typically 10% from the measured ones, and within 25% four times in five, though small ones can be far off."}, "notes": ["The gradients are for atoms at rest. Vzz is the tensor's principal value of largest size. A coupling is the size of eQVzz/h, for the isotope's tabulated quadrupole moment Q (Stone, IAEA, INDC(NDS)-0833, 2021).", "Spin–orbit coupling is left out, which can move the gradients at and beside Pb and Sb. In our tests it moved some heavy elements' by next to nothing, and Bi's in Bi₂Se₃ by over half.", "We haven't compared a gradient at Pb with measurement, so the known error doesn't cover it.", "The remaining notes are on the crystal's structure and ground state.", "The ground state's two gaps alone don't show whether spin–orbit coupling has inverted the bands.", "Without spin–orbit coupling, the gap in r²SCAN+rVV10 of a compound of Pb, Bi or Po can be far wider than the real one, as it is in PbTe and Bi₂Te₃.", "With spin–orbit coupling a gap in r²SCAN+rVV10 is usually too narrow, unless the bands are inverted, so it needn't be nearer the real one than the gap without."], "values": {"sites": {"K": {"Vzz_1e21_V_per_m2": -0.37, "asymmetry": 0.0, "isotope": "39K", "quadrupole_coupling_size_MHz": 0.544, "highest_NQR_line_MHz": 0.272}, "Pb": {"Vzz_1e21_V_per_m2": -19.2, "asymmetry": 0.0}, "Sb": {"Vzz_1e21_V_per_m2": -12.6, "asymmetry": 0.0, "Vzz_axis": "along c", "isotope": "121Sb", "quadrupole_coupling_size_MHz": 165, "highest_NQR_line_MHz": 49.6}}}, "structure": {"cell": {"a": 4.538, "c": 12.537}, "sites": [["K", "2b", "1/3", "2/3", 0], ["Pb", "2a", 0, 0, 0.2033], ["Sb", "2b", "1/3", "2/3", 0.319]], "relaxed_in": "r²SCAN+rVV10", "starting_structure": "a calculated one, made by putting other elements into a structure from the Materials Project or the Crystallography Open Database and relaxing it with the learned potential PET-OMat"}, "ground_state": {"method": "r²SCAN+rVV10", "program": "dft", "energy_above_hull_meV_per_atom": 0, "magnetic_order": "none"}, "notes_on_the_results": {"notes": ["By Löwdin's projections, Sb's p orbital along the axis of Vzz holds 1.39 electrons, and the two across it 1.16 each on average. These counts move charge from anions to cations, so they compare only between sites with like neighbours, and to about 0.03 electron. In our tests such counts followed large changes of a gradient, but not always those of about 10%."]}, "run_times": {"this_property": ["r²SCAN+rVV10 single point with electric field gradients (6 atoms, 192 k-points): 22 s on 4 vCPUs (Intel Xeon).", "r²SCAN+rVV10 single point (6 atoms, 192 k-points): 26 s on 4 vCPUs (Intel Xeon).", "Together these used 3.2 vCPU-minutes."]}}